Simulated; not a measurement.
{"material": "amorphous SiO₂/largely crystalline HfO₂ with an oxide layer of 75% Ac and 25% Gd", "family": "dipole layers between amorphous silica and largely crystalline hafnia", "design": {"dopant": "Gd", "codopant": "Ac", "share": 75}, "added_cations_1e14_per_cm2": {"Ac": 5.44, "Gd": 1.81}, "method": "Learned potentials made this structure. NEP89 quenched the two films, and PET-MAD relaxed them, and then, with every mass set to 25 u, melted the middle of the stack at 5000 K, held it at 3200 K for 4.5 ps, cooled it to 1400 K in 9 ps and then to 100 K, and relaxed it. r²SCAN in VASP at 420 eV (PAW, Γ point, dipole correction) then relaxed it for up to 12 steps, towards 0.12 eV/Å. Atoms tagged 0 stayed where the potentials put them, and those tagged 2 moved as one body. A threshold shift is the vacuum step of a blank, which is the same stack with a layer of HfO₂, less this stack's. The learned potential is poor for open 4f shells, so it melted Y in place of Gd, and only the DFT relaxation tells the two apart. There Gd is trivalent, with its 4f electrons held in the core, so their levels are left out of the gap. Our DFT code has no PAW file of Eu, Gd or Yb with 4f in the core, so VASP calculated these cells. The undoped ones are our DFT code's.", "check_against_measurements": "This method missed its check: for six elements, differences between mean shifts were 0.32 V off, where 0.25 was allowed and predicting no change gives 0.44. That supports a large change's direction, and not its size. The other quantities are unchecked. No measured shift was compared for Ac. Measured with Gd alone, in other stacks: about −0.35 V from a cap of unknown dose, though +0.11 V without the gate's silicon overlayer (Caraveo-Frescas et al., Applied Physics Letters, 2012).", "limits": "There is no silicon channel, gate metal or fixed charge, and the layer was put at the interface by hand. The potentials have no explicit long-range electrostatics. PET-MAD's energies favour large dipoles more than r²SCAN's do, so it probably exaggerates differences between layers. The slab's free faces can set its gap. The melt's height is fixed by an assumed volume for each oxide, which the added thickness mostly repeats.", "note": "This is one small glass. Its step scatters from glass to glass by 0.6 to 1.2 V, depending on the layer, so only the mean of many is a prediction. A state's shares are of its weight inside VASP's PAW spheres, and another division would give other shares.", "zero_of_the_shifts": "The blank only adds HfO₂ to HfO₂, which should shift nothing, yet its vacuum step lies 0.26 ± 0.05 V from that of the stack with no layer, for an unknown cause. So the zero of these shifts is unsure by about that much, and those from the blank were mostly more negative than the measured ones.", "threshold_shift_of_all_cells_V": {"mean": -0.62, "standard_error": 0.065, "cells": 128, "mean_from_the_stack_with_no_layer": -0.355}, "r2SCAN": {"vacuum_step_hafnia_less_silica_eV": -0.988, "slab_gap_eV": 4.161, "highest_filled_state_shares": {"Si": 0.0, "O": 0.92, "Hf": 0.06, "Gd": 0.0, "Ac": 0.02}, "lowest_empty_state_shares": {"Si": 0.0, "O": 0.15, "Hf": 0.85, "Gd": 0.0, "Ac": 0.0}, "threshold_shift_V": -0.987, "largest_force_left_eV_per_angstrom": 0.238, "dopants": {"Ac": {"effective_coordination_number": 6.14, "oxygen_bond_angstrom": 2.576, "share_of_its_oxygens_on_Si": 0.38, "share_of_its_oxygens_on_Hf": 0.69}, "Gd": {"effective_coordination_number": 4.79, "oxygen_bond_angstrom": 2.249, "share_of_its_oxygens_on_Si": 0.55, "share_of_its_oxygens_on_Hf": 0.55}}, "Si_O_Si_bridges": 42, "oxygens_on_one_Si": 12, "O_O_bonds": 0}, "structure_from_the_learned_potentials": {"cell_angstrom": [10.5, 10.5, 30.0], "elements": "Si Si O O O Si O Si Si O O Si O O Si O O O O O O Si O O Si Si Si Si O O O Si O O O O Si O Si O O O O O Si O O O Si O O Si O Si O O Si O O O Si O Si O O O O O Si O Si O O O O Hf O Hf O Hf O O Hf O Hf Hf O O Hf O O O Hf O Hf O Hf O O O Hf O Hf O Hf Hf O Hf O O O O O O O O O O O O Hf O O O O Hf Hf O O Hf O O O Hf Hf Hf O Hf O O Hf O O O Gd O Ac O O O Ac O O O Ac Ac O Ac O Gd Ac O O O", "tags": "01101100010001111011011010111101100111011111110010010011101000001100010021211111222212222112121221111122111221211121212122121212122221222111221111111111111111111111", "positions_angstrom": [[5.265, 9.789, 6.314], [7.464, 5.842, 9.309], [3.059, 6.941, 15.386], [4.364, 3.748, 6.719], [8.496, 5.316, 10.479], [0.743, 6.942, 12.319], [2.082, 4.79, 7.37], [4.171, 7.804, 8.328], [0.012, 1.104, 7.041], [3.421, 9.498, 11.969], [4.382, 6.175, 8.047], [0.307, 8.926, 6.05], [2.952, 1.602, 7.524], [9.937, 0.496, 16.043], [9.167, 8.944, 11.224], [0.323, 6.328, 13.76], [0.623, 1.466, 12.813], [5.263, 8.869, 7.692], [10.341, 3.439, 11.32], [9.034, 10.474, 10.96], [6.665, 4.502, 8.84], [3.58, 7.922, 11.524], [1.792, 2.918, 9.282], [0.81, 10.486, 6.153], [2.001, 8.146, 15.735], [8.231, 9.89, 6.286], [4.674, 7.055, 15.549], [6.223, 8.264, 10.946], [4.841, 3.062, 13.627], [1.523, 8.906, 14.395], [0.596, 0.721, 8.539], [9.854, 5.12, 14.354], [5.028, 7.143, 17.121], [3.448, 6.298, 5.678], [4.139, 8.991, 5.388], [7.623, 8.378, 11.822], [4.131, 0.06, 10.922], [7.087, 2.591, 10.654], [2.056, 1.378, 8.857], [2.373, 7.133, 12.187], [9.335, 8.113, 9.857], [0.858, 7.69, 16.763], [6.493, 7.11, 9.835], [8.332, 5.393, 13.851], [10.034, 4.78, 10.408], [4.371, 1.343, 11.87], [1.498, 8.148, 5.258], [10.365, 4.466, 8.846], [0.897, 3.029, 12.554], [6.758, 9.815, 5.628], [2.825, 8.132, 7.469], [5.979, 3.322, 9.807], [8.307, 6.558, 8.139], [2.994, 7.885, 5.861], [3.716, 7.925, 9.899], [3.022, 0.457, 9.816], [4.121, 2.977, 12.186], [8.932, 0.849, 6.678], [10.379, 8.306, 12.12], [9.318, 9.075, 5.36], [3.603, 5.219, 6.939], [0.397, 2.699, 6.931], [4.455, 2.186, 7.326], [5.073, 0.924, 6.489], [4.774, 3.772, 10.902], [0.46, 5.909, 11.102], [5.297, 2.321, 8.725], [10.45, 8.149, 7.468], [1.056, 3.74, 8.039], [5.136, 7.558, 11.992], [9.045, 8.014, 8.297], [8.076, 9.159, 7.719], [2.17, 5.816, 24.682], [3.73, 4.426, 19.019], [9.166, 5.816, 24.678], [7.599, 9.115, 20.451], [5.781, 4.49, 21.084], [4.062, 5.63, 20.542], [9.028, 4.57, 21.117], [2.493, 0.876, 17.118], [9.159, 3.007, 24.738], [2.165, 0.566, 24.688], [0.417, 1.858, 24.316], [0.421, 0.604, 22.732], [2.031, 3.528, 19.306], [9.173, 9.695, 23.218], [9.171, 0.567, 24.69], [0.416, 3.33, 22.93], [3.918, 7.106, 24.314], [8.113, 8.328, 15.472], [2.297, 1.848, 20.424], [5.668, 8.256, 24.741], [7.38, 5.797, 20.473], [5.664, 0.566, 24.674], [7.991, 10.445, 15.281], [7.426, 0.599, 22.732], [2.169, 4.444, 23.21], [7.962, 2.177, 15.146], [9.888, 2.023, 19.704], [7.407, 0.288, 19.29], [0.503, 0.126, 14.354], [6.68, 0.233, 13.726], [9.164, 4.441, 23.212], [7.404, 5.852, 22.732], [0.105, 5.822, 20.58], [3.927, 0.454, 20.636], [2.825, 9.275, 16.642], [5.661, 4.446, 23.215], [2.17, 3.008, 24.739], [8.618, 7.295, 20.761], [2.168, 8.258, 24.74], [2.489, 3.306, 12.288], [2.142, 1.038, 15.218], [7.054, 2.576, 17.812], [7.423, 8.576, 22.929], [3.41, 7.252, 19.5], [5.663, 5.814, 24.692], [9.33, 9.975, 21.06], [3.906, 0.597, 22.727], [2.067, 4.917, 21.029], [5.669, 9.688, 23.211], [5.661, 3.006, 24.739], [2.175, 9.778, 21.011], [3.919, 8.573, 22.921], [9.758, 4.992, 15.97], [3.913, 1.857, 24.308], [5.89, 0.99, 18.059], [3.915, 3.32, 22.913], [5.653, 9.669, 21.072], [7.417, 7.106, 24.316], [0.421, 8.576, 22.919], [0.423, 5.854, 22.727], [7.411, 3.326, 22.919], [0.517, 0.602, 20.471], [0.421, 7.11, 24.31], [2.17, 9.694, 23.213], [3.922, 5.85, 22.73], [5.14, 8.138, 18.77], [1.597, 2.592, 17.585], [4.214, 10.009, 18.776], [7.414, 1.86, 24.31], [9.173, 8.256, 24.742], [6.311, 10.402, 16.445], [5.173, 1.776, 19.892], [7.118, 7.282, 13.909], [0.376, 4.616, 19.015], [4.532, 0.092, 14.488], [5.699, 6.954, 20.353], [7.152, 8.296, 18.672], [0.17, 3.779, 13.824], [7.579, 2.352, 20.491], [1.17, 0.059, 18.606], [0.221, 7.347, 19.387], [7.889, 5.265, 18.66], [9.612, 2.763, 17.217], [6.132, 3.58, 15.612], [5.565, 9.751, 10.57], [9.059, 6.985, 17.366], [9.207, 10.205, 13.667], [1.826, 8.497, 18.72], [8.27, 1.655, 12.351], [5.62, 5.867, 14.955], [5.198, 8.314, 14.678], [4.333, 1.66, 16.812]]}, "structure_after_r2SCAN": {"cell_angstrom": [10.5, 10.5, 30.0], "elements": "Si Si O O O Si O Si Si O O Si O O Si O O O O O O Si O O Si Si Si Si O O O Si O O O O Si O Si O O O O O Si O O O Si O O Si O Si O O Si O O O Si O Si O O O O O Si O Si O O O O Hf O Hf O Hf O O Hf O Hf Hf O O Hf O O O Hf O Hf O Hf O O O Hf O Hf O Hf Hf O Hf O O O O O O O O O O O O Hf O O O O Hf Hf O O Hf O O O Hf Hf Hf O Hf O O Hf O O O Gd O Ac O O O Ac O O O Ac Ac O Ac O Gd Ac O O O", "tags": "01101100010001111011011010111101100111011111110010010011101000001100010021211111222212222112121221111122111221211121212122121212122221222111221111111111111111111111", "positions_angstrom": [[5.265, 9.789, 6.314], [7.47, 5.842, 9.321], [3.448, 7.43, 15.622], [4.364, 3.748, 6.719], [8.528, 5.336, 10.481], [0.813, 7.073, 12.245], [2.082, 4.79, 7.37], [4.171, 7.804, 8.328], [0.012, 1.104, 7.041], [3.466, 9.568, 11.947], [4.382, 6.175, 8.047], [0.307, 8.926, 6.05], [2.952, 1.602, 7.524], [10.15, 0.62, 16.168], [9.251, 9.051, 11.166], [0.375, 6.559, 13.712], [0.81, 1.671, 12.885], [5.263, 8.869, 7.692], [10.462, 3.601, 11.389], [9.184, 10.577, 10.904], [6.665, 4.502, 8.84], [3.653, 8.0, 11.529], [1.793, 2.919, 9.276], [0.81, 10.486, 6.153], [2.455, 8.69, 15.925], [8.231, 9.89, 6.286], [5.071, 7.552, 15.684], [6.282, 8.326, 10.956], [5.026, 3.186, 13.518], [1.964, 9.345, 14.526], [0.596, 0.721, 8.539], [10.032, 5.332, 14.411], [5.522, 7.85, 17.199], [3.448, 6.298, 5.678], [4.139, 8.991, 5.388], [7.704, 8.527, 11.788], [4.168, 0.126, 10.914], [7.126, 2.581, 10.648], [2.056, 1.378, 8.857], [2.439, 7.204, 12.178], [9.34, 8.152, 9.842], [1.294, 8.317, 16.962], [6.549, 7.133, 9.872], [8.475, 5.494, 13.937], [10.087, 4.867, 10.406], [4.377, 1.441, 11.826], [1.498, 8.148, 5.258], [10.365, 4.466, 8.846], [1.059, 3.231, 12.61], [6.758, 9.815, 5.628], [2.825, 8.132, 7.469], [6.026, 3.308, 9.795], [8.307, 6.558, 8.139], [2.994, 7.885, 5.861], [3.752, 7.947, 9.892], [3.034, 0.48, 9.809], [4.225, 3.09, 12.134], [8.932, 0.849, 6.678], [10.476, 8.444, 12.051], [9.318, 9.075, 5.36], [3.603, 5.219, 6.939], [0.397, 2.699, 6.931], [4.455, 2.186, 7.326], [5.073, 0.924, 6.489], [4.833, 3.855, 10.826], [0.498, 6.052, 11.022], [5.297, 2.321, 8.725], [10.45, 8.149, 7.468], [1.056, 3.74, 8.039], [5.194, 7.631, 11.994], [9.045, 8.014, 8.297], [8.076, 9.159, 7.719], [2.652, 6.818, 24.727], [4.184, 5.347, 19.053], [9.648, 6.818, 24.724], [8.04, 10.277, 20.425], [6.22, 5.498, 21.171], [4.506, 6.559, 20.55], [9.535, 5.637, 21.21], [2.957, 1.631, 17.173], [9.641, 4.009, 24.783], [2.647, 1.568, 24.733], [0.899, 2.86, 24.361], [0.903, 1.606, 22.778], [2.49, 4.423, 19.223], [9.654, 10.697, 23.264], [9.653, 1.569, 24.735], [0.898, 4.332, 22.975], [4.4, 8.108, 24.36], [8.396, 8.627, 15.609], [2.764, 2.811, 20.433], [6.149, 9.258, 24.787], [7.798, 6.93, 20.659], [6.145, 1.568, 24.72], [8.241, 10.738, 15.348], [7.908, 1.601, 22.777], [2.651, 5.446, 23.256], [8.487, 2.384, 15.06], [10.406, 3.02, 19.687], [7.946, 1.387, 19.207], [0.735, 0.408, 14.485], [6.95, 0.518, 13.793], [9.645, 5.443, 23.258], [7.886, 6.854, 22.777], [0.696, 6.646, 20.654], [4.394, 1.432, 20.661], [3.298, 9.897, 16.728], [6.143, 5.448, 23.26], [2.652, 4.01, 24.784], [8.909, 8.473, 20.757], [2.65, 9.26, 24.786], [2.625, 3.506, 12.276], [2.216, 1.565, 15.39], [7.436, 3.374, 17.541], [7.904, 9.578, 22.975], [3.828, 8.16, 19.527], [6.145, 6.816, 24.738], [9.822, 11.008, 21.101], [4.388, 1.599, 22.772], [2.571, 5.791, 21.094], [6.151, 10.689, 23.256], [6.142, 4.008, 24.784], [2.644, 10.775, 21.059], [4.401, 9.574, 22.967], [10.027, 5.32, 16.027], [4.395, 2.859, 24.353], [6.31, 1.806, 18.011], [4.397, 4.322, 22.959], [6.122, 10.735, 21.122], [7.899, 8.107, 24.362], [0.903, 9.578, 22.965], [0.904, 6.855, 22.772], [7.892, 4.328, 22.965], [0.968, 1.612, 20.531], [0.903, 8.112, 24.355], [2.652, 10.696, 23.258], [4.404, 6.851, 22.776], [5.565, 9.041, 18.699], [2.164, 3.401, 17.56], [4.584, 10.933, 18.811], [7.895, 2.862, 24.356], [9.655, 9.258, 24.787], [6.629, 10.92, 16.583], [5.597, 2.703, 19.756], [7.459, 7.626, 14.01], [0.912, 5.598, 19.008], [4.766, 0.539, 14.505], [6.079, 7.91, 20.327], [7.514, 9.342, 18.718], [0.396, 4.022, 13.886], [7.983, 3.669, 20.214], [1.534, 0.996, 18.619], [0.606, 8.23, 19.594], [8.226, 6.028, 18.975], [10.072, 2.965, 17.097], [6.62, 3.98, 15.268], [5.602, 9.804, 10.551], [9.534, 7.484, 17.503], [9.493, 10.374, 13.744], [2.192, 9.391, 18.872], [8.534, 1.782, 12.337], [5.953, 6.3, 15.139], [5.533, 8.726, 14.655], [4.773, 2.299, 16.638]]}, "run_times": ["melt and quench of 2 cells with the learned potential PET-MAD, 64 runs (164 atoms): 2,941 to 5,178 s each on 4 vCPUs (AMD EPYC, Intel Xeon).", "r²SCAN relaxation in VASP, 128 runs (164 atoms): 1,108 to 4,688 s each on 16 vCPUs (AMD EPYC, Intel Xeon).", "HSE06 single point in VASP, 4 runs (164 atoms): 1,620 to 2,258 s each on 16 vCPUs (AMD EPYC, Intel Xeon)."]}